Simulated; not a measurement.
{"formula": "KBO2", "space_group": "R-3c", "property": "a structure, formation energy and energy above competing phases from up to four learned potentials", "method": {"name": "a look by learned potentials, starting from the crystal as relaxed in r²SCAN", "program": "UPET 0.3.1; MACE 0.3.16; ASE 3.30", "run_in": "the learned potential PET-MAD", "as_run": ["Learned potentials relaxed the crystal again, with its symmetry kept, so the structure and all values here come from their relaxations and not from DFT's. They give no moments and no gap. This is PET-MAD's structure."], "in_general": "Up to four learned potentials, and not DFT, relax the crystal, its elements and its likeliest competing phases: PET-MAD 1.6 and PET-OMATPES, which learned r²SCAN, and PET-OMat and MACE-MPA-0, which learned PBE. The first that suits it gives the values. None has dispersion or tells magnetic orders apart. For nine in ten dense, nonmagnetic crystals, volume was within 1% of r²SCAN's, and energy above competing phases within 25 meV per atom. ASE relaxes each structure, and our own scripts compare their energies. A gas is taken as a solid, with a fixed correction to r²SCAN's gas in the potentials that learned that functional."}, "notes": ["potential | learned from | space group | volume (Å³ per atom) | formation energy (eV per atom) | height above the lowest mixture (meV per atom)", "Fixed settings of the potentials' relaxations of a crystal and its competing phases, unless a run says otherwise: BFGS moves the atoms and the cell together, in steps of up to 0.15 Å, until the forces are under 0.003 eV/Å or ten energies in a row lie within 0.04 meV per atom. It stops after 300 steps, or fewer in a cell of over 20 atoms, and has then settled only if its energy moved by under 2 meV per atom in the last fifth of those steps."], "values": {"volume_in_a_learned_potential_at_its_own_relaxed_structure_in_Å³_per_atom": 14.19, "formation_energy_in_a_learned_potential_at_its_own_relaxed_structures_in_eV_per_atom": -2.484, "energy_above_competing_phases_in_a_learned_potential_at_its_own_relaxed_structures_in_meV_per_atom": -50}, "structure": {"cell": {"a": 12.755, "c": 7.241}, "sites": [["K", "18e", 0.4391, 0, 0.25], ["B", "18e", 0.1132, 0, 0.25], ["O", "18e", 0.2163, 0, 0.25], ["O", "18e", 0.8917, 0, 0.25]], "relaxed_in": "r²SCAN", "starting_structure": "a measured one from the Crystallography Open Database"}, "notes_on_the_results": {"notes": ["Learned potentials relaxed the crystal again, with its symmetry kept, so the structure and all values here come from their relaxations and not from DFT's. They give no moments and no gap. This is PET-MAD's structure.", "Relaxed KBO₂: space group R-3c, 24 atoms in the primitive cell, 14.19 Å³ per atom, 2.40 g/cm³", "{\"group\": \"R-3c\", \"cell\": {\"a\": 12.761, \"c\": 7.245}, \"sites\": [[\"K\", \"18e\", 0.4397, 0, 0.25], [\"B\", \"18e\", 0.1131, 0, 0.25], [\"O\", \"18e\", 0.2161, 0, 0.25], [\"O\", \"18e\", 0.8917, 0, 0.25]]}", "Neighbours: K has 7 O at 2.77 to 2.85 Å. B has 3 O (1 at 1.31 and 2 at 1.41 Å). O1 has 1 B at 1.31 Å and 5 K (2 at 2.78, 2 at 2.81 and 1 at 2.85 Å). O2 has 2 B at 1.41 Å (124° apart) and 2 K at 2.77 Å. The shortest K–B distance is 3.10 Å and K–K 3.37 Å.", "PET-MAD | r²SCAN | R-3c | 14.19 | −2.484 | −50", "PET-OMATPES | r²SCAN | R-3c | 14.12 | −2.481 | −48", "PET-OMat | PBE | R-3c | 15.04 | −2.299 | −55", "MACE-MPA-0 | PBE | R-3c | 15.16 | −2.267 | −59", "Each potential's energies are on its own scale. It relaxed the elements too, and the listed phases that were likeliest to compete: 3 compounds of other formulas. In PET-MAD the energy above these competing phases is −50 meV per atom, which is the height above the mixture.", "In each potential, the lowest mixture is 54% K₂B₄O₇ (from the Materials Project, space group P-1) and 46% K₄B₂O₅ (structure by analogy, space group C2/c), by atoms.", "Relaxing the crystal took 10 steps in PET-MAD, 15 steps in PET-OMATPES (from PET-MAD's result), 20 steps in PET-OMat and 20 steps in MACE-MPA-0."]}, "run_times": {"this_calculation": ["The learned potentials MACE-MPA-0, PET-MAD, PET-OMat and PET-OMATPES, relaxation in each, 9 runs: from 27 s (24 atoms) to 86 s (52 atoms) on 4 vCPUs, summing to 6.2 min."]}}